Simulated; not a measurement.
{"formula": "Ca3SbP", "space_group": "C2/m", "property": "electric field gradients and quadrupole couplings", "method": {"name": "r²SCAN+rVV10", "program": "dft", "known_error": "In our tests on 74 crystals, 83 quadrupole couplings of various elements lay typically 10% from the measured ones, and within 25% four times in five, though small ones can be far off."}, "notes": ["The gradients are for atoms at rest. Vzz is the tensor's principal value of largest size. A coupling is the size of eQVzz/h, for the isotope's tabulated quadrupole moment Q (Stone, IAEA, INDC(NDS)-0833, 2021). A site's number counts its element's sites in the structure's order.", "Spin–orbit coupling is left out, which can move the gradients at and beside Sb. In our tests it moved some heavy elements' by next to nothing, and Bi's in Bi₂Se₃ by over half.", "The remaining notes are on the crystal's structure and ground state.", "Without spin–orbit coupling, a narrow gap in r²SCAN+rVV10 of a compound of Sb, Te, Hg or Tl can be too wide as well as too narrow."], "caution": "Some of these results are doubtful; see the notes after them.", "values": {"sites": {"Ca1": {"Vzz_1e21_V_per_m2": 2.54, "asymmetry": 0.37, "isotope": "43Ca", "quadrupole_coupling_size_MHz": 2.5, "highest_NQR_line_MHz": 0.529}, "Ca2": {"Vzz_1e21_V_per_m2": -5.36, "asymmetry": 0.03, "isotope": "43Ca", "quadrupole_coupling_size_MHz": 5.29, "highest_NQR_line_MHz": 1.13}, "Ca3": {"Vzz_1e21_V_per_m2": 1.2, "asymmetry": 0.56, "isotope": "43Ca", "quadrupole_coupling_size_MHz": 1.19, "highest_NQR_line_MHz": 0.246}, "Ca4": {"Vzz_1e21_V_per_m2": -1.52, "asymmetry": 0.62, "isotope": "43Ca", "quadrupole_coupling_size_MHz": 1.5, "highest_NQR_line_MHz": 0.309}, "Sb": {"Vzz_1e21_V_per_m2": 3.85, "asymmetry": 0.91, "Vzz_axis": "along b", "isotope": "121Sb", "quadrupole_coupling_size_MHz": 50.5, "highest_NQR_line_MHz": 13.6}, "P": {"Vzz_1e21_V_per_m2": 4.21, "asymmetry": 0.13}}}, "structure": {"cell": {"a": 15.674, "b": 4.738, "c": 8.159, "beta": 112.72}, "sites": [["Ca", "2a", 0, 0, 0], ["Ca", "2c", 0, 0, 0.5], ["Ca", "4i", 0.2533, 0, 0.3198], ["Ca", "4i", 0.3567, 0, 0.041], ["Sb", "4i", 0.4081, 0, 0.7066], ["P", "4i", 0.1639, 0, 0.8139]], "relaxed_in": "r²SCAN+rVV10", "starting_structure": "a calculated one from the Alexandria database"}, "ground_state": {"method": "r²SCAN+rVV10", "program": "dft", "energy_above_hull_meV_per_atom": 47, "magnetic_order": "none"}, "notes_on_the_results": {"notes": ["By Löwdin's projections, Sb's p orbital along the axis of Vzz holds 1.41 electrons, and the two across it 1.43 each on average. These counts move charge from anions to cations, so they compare only between sites with like neighbours, and to about 0.03 electron. In our tests an imbalance of under 0.2 electron followed the gradient poorly.", "Where the asymmetry is near 1, Vzz's sign and axis say little.", "The remaining notes are on the crystal's structure and ground state.", "The crystal lies 47 meV per atom above another structure of this formula, one from Alexandria in space group Pnma."]}, "run_times": {"this_property": ["r²SCAN+rVV10 single point with electric field gradients (10 atoms, 160 k-points): 11 s on 16 vCPUs (Intel Xeon).", "r²SCAN+rVV10 single point (10 atoms, 160 k-points): 17 s on 16 vCPUs (Intel Xeon).", "Together these used 7.5 vCPU-minutes."]}}